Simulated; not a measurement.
{"formula": "Y5Pt2In4", "space_group": "Pbam", "property": "plasma frequency and Fermi velocity", "method": {"name": "r²SCAN", "program": "The DFT code and BoltzTraP2 26.3.1", "known_error": "In our tests on 28 metals, its plasma frequencies missed the measured ones by 13% in the median and were mostly too high, most of all in the magnets Fe and FeSn, at 1.7 and 2.6 times the measured."}, "notes": ["BoltzTraP2 interpolated the bands from 1224 irreducible k-points. The sums over the Fermi surface are at 300 K, without spin–orbit coupling. The plasma frequency is Drude's, unscreened. All electrons are taken to have one mean free path λ, which isn't calculated. Correlations that make electrons heavier are left out."], "structure": {"cell": {"a": 8.072, "b": 18.184, "c": 3.658}, "sites": [["Y", "2a", 0, 0, 0], ["Y", "4g", 0.1149, 0.4155, 0], ["Y", "4g", 0.2418, 0.2209, 0], ["Pt", "4h", 0.0236, 0.3039, 0.5], ["In", "4h", 0.0762, 0.851, 0.5], ["In", "4h", 0.2105, 0.5681, 0.5]], "relaxed_in": "r²SCAN", "starting_structure": "a calculated one from the Materials Cloud three-dimensional crystals database, as copied in the data set Massive Atomic Diversity"}, "values": {"plasma_frequency_eV": 2.99, "rms_fermi_velocity_1e5_m_per_s": 3.86, "resistivity_times_mean_free_path_1e-16_ohm_m2": 23.8, "lowest_plasma_frequency_eV": 1.77, "highest_plasma_frequency_eV": 4.25, "resistivity_times_mean_free_path_along_best_axis_1e-16_ohm_m2": 13.8, "resistivity_times_mean_free_path_along_worst_axis_1e-16_ohm_m2": 50.6}, "ground_state": {"method": "r²SCAN", "program": "dft", "energy_above_hull_meV_per_atom": 0, "magnetic_order": "none"}, "notes_on_the_results": {"notes": ["The plasma frequency is 4.25 eV along c, 2.39 along a and 1.77 along b, with a root mean square of 2.99.", "The resistivity times λ is 13.8 × 10⁻¹⁶ Ω m² along c, 29.6 along a and 50.6 along b, with a harmonic mean of 23.8."]}, "run_times": {"this_property": ["r²SCAN single point with band energies, 10 runs (22 atoms, 96 k-points): from 17 s (bands at 40 k-points) to 99 s (bands at 612 k-points) on 16 vCPUs (AMD EPYC), summing to 10 min.", "BoltzTraP2, band interpolation and Boltzmann transport, 5 runs (22 atoms, 14 bands): from 3 s (40 irreducible k-points) to 11 s (1,224 irreducible k-points) on 4 vCPUs (AMD EPYC), summing to 27 s.", "Together these used 2.8 vCPU-hours."]}}